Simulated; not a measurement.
{"formula": "HfTi2V", "space_group": "P4/mmm", "property": "altermagnetism and spin splitting", "method": {"name": "r²SCAN", "program": "dft", "known_error": "Its classing of a given order agreed with a second analysis for all 137 antiferromagnets in our tests, so it is as sure as the calculated order and structure."}, "notes": ["These values belong to the calculated collinear order, which may well not be the real one, and another order would have others.", "In the calculated order, spins are opposed in all of the V–V pairs at 3.18 Å and in none at 4.50 Å. The real crystal's pattern can be another.", "The values leave out spin–orbit coupling.", "The remaining notes are on the crystal's structure and ground state.", "r²SCAN can give a metal moments that are too large, or that the real one lacks, and can choose the wrong order."], "structure": {"cell": {"a": 3.179, "c": 7.13}, "sites": [["Hf", "1a", 0, 0, 0], ["Ti", "2h", 0.5, 0.5, 0.2773], ["V", "1b", 0, 0, 0.5]], "relaxed_in": "r²SCAN", "starting_structure": "a calculated one from the Alexandria database"}, "values": {"is_altermagnet": false, "largest_spin_moment_within_a_sphere_μB": 2.18}, "ground_state": {"method": "r²SCAN", "program": "dft", "energy_above_hull_meV_per_atom": 43, "magnetic_order": "antiferromagnetic"}, "notes_on_the_results": {"notes": ["It isn't an altermagnet, since a translation takes one spin's atoms to the other's, which makes the two spins' bands the same at every k-point. None of the orders that were searched is one."]}}